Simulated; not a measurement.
{"step": "AlHCl* → AlCl* + H*", "face": "Ni₂Al₃(10-11)", "about": "Part of a network of reactions for the thermal atomic layer deposition of Ni2Al3 on itself. The slab was cut from the crystal at rev-vdW-DF2's lattice (a = 4.023, c = 4.895 Å), and is 8.5 Å thick, with its lowest 56% of atoms held and Al outermost. In rev-vdW-DF2 it had the lowest surface energy of 27 endings of 9 low-index faces that aren't polar, each in its smallest cell, at chemical potentials midway between those of the film's equilibria with its two neighbouring solids. In rev-vdW-DF2's tests of this slab with Cl, CO and an adatom, a finer k-mesh than the energies' moved an energy of adsorption by up to 0.01 eV (0.9%), a wider cell (where the site was the same) by 0.01 eV (0.9%), and more held layers by 0.04 eV (2.9%), where the percentages are of those energies' mean size.", "method": "Plane-wave PAW DFT in our DFT code. rev-vdW-DF2 made the structures and vibrations, from starts that learned potentials proposed, and r²SCAN+rVV10, optB88-vdW and RPBE are single points on those structures. optB88-vdW is close kin to rev-vdW-DF2, so their agreement shows little, and RPBE has no dispersion, so it binds large fragments too weakly. A star marks what is adsorbed. Each fragment is alone in its cell on a clean face, where a film that grows is crowded and rough. Energies are electronic, with no zero-point energy unless they say so. The slab is Al60Ni30, with its lowest 50 atoms held, in a cell of 1.21 nm² by 25 Å, with a dipole correction. Its k-mesh is 2×2 shifted for structures and 3×3 for energies, which are extrapolated from a Gaussian smearing of 0.2 eV. Each energy had a search for lower electronic states. rev-vdW-DF2's also tested for a magnet, and the other methods have spin only where it found one. Wavenumbers are with the slab held still, so by the reduced mass the stretch of a bond to one of its atoms is too low, by up to about half where that atom is much the lighter. Reactants and products are each at their lowest found, and apart, from runs that aren't among those timed here. Atoms count as bonded within 1.22 times the sum of their covalent radii plus 0.1 Å, and hollows of different stacking aren't told apart.", "search": "The learned potential PET-MAD began 18 scans and 40 guesses with the bonds half made, and refined the lowest, which it also tried at 24 other places. Another learned potential climbed from 32 copies of the lowest tops. DFT tried 1 of the lowest paths, and a lower one may exist. Moves between sites and conformers are taken to be faster than the step. One calculator jumped between all these structures, which is the likely cause of any warning on its trajectory's energy.", "known_errors": ["Against 15 barriers of small molecules on Ru, Rh, Ir and NiAl, derived from measurements (three are those of functionals that match molecular beams, one of them RPBE), the mean absolute error was 0.41 eV (46% of the mean size) in rev-vdW-DF2, 0.50 (55%) in r²SCAN+rVV10, 0.35 (39%) in optB88-vdW and 0.16 (18%) in RPBE. On average rev-vdW-DF2 put the 7 from the gas 0.56 eV (77%) too low, the 5 splittings on the surface 0.29 eV (31%) too low and the 3 recombinations 0.28 eV (22%) too high. In rev-vdW-DF2, 29 differences between them of over 0.2 eV (0.87 on average) were 58% off, and 86% had the right sign. So rev-vdW-DF2 missed our pass mark (0.2 eV and 25%, with differences under 50% off and 85% right in sign). RPBE met it. Trends between faces are barely tested. No measured case had a halogen, a precursor or a large ligand, or was on Mo or a silicide.", "In all 26 whole reactions that were checked against tabulated enthalpies (of metal halides, carbonyls and RuO₄), all four methods put the way from the gaseous precursor to the film too far uphill, by a mean 1.6 to 1.9 eV a molecule (47% to 57% of the mean size). Their spread doesn't show this error, and how it's shared among the steps is unknown.", "A random 162 steps were searched again on PET-MAD alone, about three times as hard and from another seed. In rev-vdW-DF2 its top was over 0.1 eV lower (about 14% of a typical barrier) in 24, and that much higher in 11. Only 10 of the lower ones were converged saddles that lead to the products, and those were at most 0.5 eV lower.", "As a test of the program alone, VASP made r²SCAN+rVV10 single points on the same structures for 1099 steps of smaller fragments without spin. Its barriers differed from our DFT code's by a mean 0.004 eV (0.6% of their mean size), and by at most 0.03."], "outcome": "The top is a saddle that was converged on DFT's forces, with a negative curvature along its mode. DFT relaxations from its two sides gave the structures before and after it. Those could stop at 0.05 eV/Å, so either may be a shelf and no true minimum.", "top_above_the_reactants_eV": {"rev-vdW-DF2": 0.35, "r²SCAN+rVV10": 0.38, "optB88-vdW": 0.33, "RPBE": 0.37, "range": "0.05 eV, 14% of their mean size (0.05 eV without RPBE)"}, "reaction_energy_eV": {"rev-vdW-DF2": -0.21, "r²SCAN+rVV10": -0.19, "optB88-vdW": -0.23, "RPBE": -0.3, "range": "0.11 eV, 47% of their mean size (0.04 eV without RPBE)", "signs": "agree"}, "rates": {"about": "By transition-state theory, at kT/h over the highest in free energy of the top and the two sides, with no tunnelling, diffusion or count of equivalent paths. Where two fragments meet, a constant is per site, and is to be multiplied by both coverages. The adsorbate's atoms vibrate harmonically on a rigid slab, with imaginary modes and those under 50 cm⁻¹ raised to that, which understates the entropy of what is loosely bound.", "°C": [200, 300, 400], "forward": {"rev-vdW-DF2_zero_point_change_to_the_top_eV": -0.05, "rev-vdW-DF2_prefactor_over_the_top_at_300_°C_per_s": "5.8e+12", "log10_rate_constant_per_s": {"rev-vdW-DF2": [9.4, 10.1, 10.5], "r²SCAN+rVV10": [9.2, 9.9, 10.3], "optB88-vdW": [9.7, 10.3, 10.7], "RPBE": [9.3, 9.9, 10.4], "range": [0.5, 0.4, 0.4], "range_without_RPBE": [0.5, 0.4, 0.4]}}, "backward": {"rev-vdW-DF2_zero_point_change_to_the_top_eV": -0.03, "rev-vdW-DF2_prefactor_over_the_top_at_300_°C_per_s": "6.3e+12", "log10_rate_constant_per_s": {"rev-vdW-DF2": [7.1, 8.2, 8.9], "r²SCAN+rVV10": [7.0, 8.1, 8.8], "optB88-vdW": [7.1, 8.1, 8.8], "RPBE": [6.0, 7.2, 8.1], "range": [1.1, 1.0, 0.8], "range_without_RPBE": [0.1, 0.1, 0.1]}}}, "in_rev-vdW-DF2": {"apart": {"AlHCl*": "Al to 4 Al; H to 1 Al", "AlCl*": "Al to 4 Al", "H*": "H to 1 Al"}, "along_the_path": {"before": {"eV_against_the_top_on_the_structures_mesh": -0.27, "parting_Al1–H3_Å": 1.8, "bonded": "Al to 4 Al; H to 1 Al"}, "top": {"eV_against_the_top_on_the_structures_mesh": 0.0, "parting_Al1–H3_Å": 3.0, "bonded": "Al to 4 Al; H to 1 Al"}, "after": {"eV_against_the_top_on_the_structures_mesh": -0.19, "parting_Al1–H3_Å": 3.48, "bonded": "Al to 4 Al; H to 2 Al"}}, "at_the_top": {"bonds_to_the_slab_Å": {"Al1–Al(s)": [2.55, 2.65, 2.67, 2.73], "H3–Al(s)": [1.66]}, "own_bonds_Å": {"Al1–Cl2": 2.12}, "bader_charge_e": "not given, as its basins were doubtful", "work_function_eV": {"clean": 3.87, "with_it": 4.73}, "largest_move_of_a_slab_atom_Å": 0.44, "wavenumbers_cm-1": "288i 42 53 161 167 193 510 525 1533", "structure_Å": "Al1 0.00 0.00 1.88; Cl2 0.16 0.20 3.99; H3 1.12 2.77 1.67; Al(s) -1.53 1.10 0.02; Al(s) 1.76 -0.87 0.07; Al(s) 1.12 1.89 0.26; Al(s) -0.92 -1.65 0.18"}}, "run_times": ["a search for a fragment's poses with the learned potential PET-MAD (93 atoms): 164 s on 16 vCPUs (AMD EPYC).", "a search for a step's saddles with the learned potential PET-MAD (93 atoms): 733 s on 16 vCPUs (Intel Xeon).", "rev-vdW-DF2 search for a saddle and its ends in our DFT code, with the learned potential PET-MAD choosing the steps (93 atoms): 352 s on 16 vCPUs (Intel Xeon).", "rev-vdW-DF2 relaxation of a slab in our DFT code (90 atoms): 31 s on 16 vCPUs (AMD EPYC).", "rev-vdW-DF2 single point on a slab in our DFT code, with a search for lower electronic states, 3 runs (90 to 93 atoms): 43 to 650 s each on 16 vCPUs (Intel Xeon).", "r²SCAN+rVV10 single point on a slab in our DFT code, with a search for lower electronic states, 2 runs (90 to 93 atoms): 135 to 212 s each on 16 vCPUs (AMD EPYC).", "optB88-vdW single point on a slab in our DFT code, with a search for lower electronic states, 2 runs (90 to 93 atoms): 32 to 89 s each on 16 vCPUs (AMD EPYC, Intel Xeon).", "RPBE single point on a slab in our DFT code, with a search for lower electronic states, 2 runs (90 to 93 atoms): 42 to 138 s each on 16 vCPUs (AMD EPYC, Intel Xeon).", "searches for saddles and their ends with a learned potential, and not DFT (93 atoms): 18 s on one shared H100.", "rev-vdW-DF2 force constants of an adsorbate by finite differences in our DFT code (93 atoms): 309 s on 16 vCPUs (AMD EPYC)."]}